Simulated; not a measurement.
{"material": "Ca on diamond(111)", "family": "contacts to diamond", "design": {"semiconductor": "diamond", "face": "(111)", "contact": "Ca", "termination": null}, "name": "Ca on diamond(111)", "semiconductor": "diamond", "semiconductor_face": "(111)", "contact": "Ca", "contact_structure": "fcc", "contact_space_group": "Fm-3m", "spin": "none, so any magnetic order is left out", "terminating_element": null, "segregated_element": null, "method": "Periodic cells of alternating semiconductor and contact, each with two interfaces and its own orientation of the contact, which takes the strain. The learned potential PET-MAD chose each cell's endings and arrangement. Our DFT code then relaxed all but the semiconductor's middle in r²SCAN (PAW, 480 eV). A barrier joins r²SCAN's Fermi level to the bulk's HSE06 band edges through the electrostatic potential in that middle, with spin–orbit coupling in the valence edge. It and the interface energy are means of the cell's two interfaces. The interface energy is against the bulk semiconductor and the strained contact, whose strain energy is the learned potential's, at the chemical potentials given, which are in the middle of any range that is left free, and against the pure element for any added atoms. That with no reservoir has each cell at the potentials that favour it least, of those that the two crystals allow. A relaxation has settled once its forces are under 0.12 eV/Å and the next step promises under 0.03 eV, or once they are under 0.35 eV/Å and two steps have gained under 0.03 eV.", "check_against_measurements": {"summary": "This method failed its comparison with measurements on such contacts. Against published hole barriers of 38 contacts on bare or terminated diamond, it was 0.62 eV off (root mean square), and 0.31 eV too high on average. The difference between two contacts or terminations was 0.66 eV off, which ties with the 0.67 eV of predicting none. Compounds and interface energies are unchecked. That comparison came before terminated faces were made to keep their order, and a rerun of most of those cases was no better. The calculated gap is 5.30 eV, against a measured 5.47 (as quoted by Baumann and Nemanich, Journal of Applied Physics 83, 2072, 1998). So these values are this method's, and aren't known to be a real contact's.", "properties": {}}, "notes": ["every interface is clean and at 0 K; the search lets the outer 3 to 4 Å of each crystal mix, which for a reactive metal can take up most or all of the contact, as that may be only 11 Å thick", "the search is short and can miss the lowest arrangement, and the barriers have no image lowering or band bending", "the k-mesh is shifted to leave out the zone's centre, so states at a band's very edge aren't sampled; a negative barrier means that the Fermi level lies in the band, and its size is rough", "VASP supplied the band edges' small steps from the k-mesh to the true extrema, and the spin–orbit shift"], "electron_barrier_eV": 4.0, "hole_barrier_eV": 1.3, "hse06_band_gap_eV": 5.3, "interface_energy_J_per_m2": 2.76, "interface_energy_with_no_reservoir_J_per_m2": 2.76, "values_are": "means over the cells", "cells_without_a_result": 0, "barrier_standard_error_eV": 0.1, "barrier_standard_error_is": "from these cells' scatter", "chemical_potentials_against_the_elements_eV": {"C": 0.0, "Ca": 0.0}, "cells": [{"contact_face": "(111)", "contact_strains_percent": [-2.3, -2.3], "area_angstrom2": 38.4, "formula": "C140Ca17", "electron_barrier_eV": 4.1, "hole_barrier_eV": 1.19, "interface_energy_J_per_m2": 2.8, "k_mesh": [6, 6, 1], "largest_force_eV_per_angstrom": 0.11, "relaxation_settled": true, "thickest_mixed_layer_angstrom": 0.0, "contact_atoms": 17, "contact_atoms_over_3.6_angstrom_from_the_semiconductors": 9, "structure_from_the_learned_potential": {"lattice_angstrom": [[-1.259, 6.541, 0.0], [-5.035, -4.361, 0.0], [-0.983, 1.363, 36.338]], "species": ["Ca", "Ca", "Ca", "Ca", "C", "C", "C", "C", "C", "C", "C", "C", "C", "C", "C", "C", "C", "C", "C", "C", "C", "C", "C", "C", "C", "C", "C", "C", "C", "C", "C", "C", "C", "C", "C", "C", "C", "C", "C", "C", "C", "C", "C", "C", "C", "C", "C", "C", "C", "C", "C", "C", "C", "C", "C", "C", "C", "C", "C", "C", "C", "C", "C", "C", "C", "C", "C", "C", "C", "C", "C", "C", "C", "C", "C", "C", "C", "C", "C", "C", "C", "C", "C", "C", "C", "C", "C", "C", "C", "C", "C", "C", "C", "C", "C", "C", "C", "C", "C", "C", "C", "C", "C", "C", "C", "C", "C", "C", "C", "C", "C", "C", "C", "C", "C", "C", "C", "C", "C", "C", "C", "C", "C", "C", "C", "C", "C", "C", "C", "C", "C", "C", "C", "C", "C", "C", "C", "C", "C", "C", "C", "C", "C", "C", "Ca", "Ca", "Ca", "Ca", "Ca", "Ca", "Ca", "Ca", "Ca", "Ca", "Ca", "Ca", "Ca"], "cartesian_positions_angstrom": [[-1.261, -0.72, -10.462], [-3.506, -2.6, -10.457], [-1.747, 2.16, -10.452], [-4.812, 0.43, -10.451], [-5.034, -1.454, -8.543], [-2.524, -1.45, -8.489], [-1.259, 5.082, -8.49], [-1.253, 0.732, -8.489], [-2.545, 2.935, -8.456], [-3.739, 0.737, -8.455], [-5.046, 2.87, -8.454], [-5.034, -2.915, -8.026], [-3.769, -0.722, -8.03], [-1.264, 3.637, -8.03], [-1.258, -0.727, -7.999], [-3.786, 3.633, -8.004], [-5.028, 1.444, -8.003], [-2.512, 1.464, -8.004], [-1.259, -0.728, -6.421], [-3.781, -0.726, -6.419], [-5.035, -2.9, -6.418], [-3.785, 3.638, -6.409], [-1.255, 3.632, -6.419], [-5.033, 1.446, -6.409], [-2.509, 1.462, -6.41], [-5.035, -4.359, -5.918], [-2.518, 0.003, -5.916], [-2.518, 4.359, -5.919], [-5.037, -0.002, -5.912], [-3.776, 2.181, -5.91], [-3.78, -2.178, -5.912], [-1.254, 2.183, -5.913], [-0.001, 0.0, -4.366], [-2.517, -0.0, -4.366], [-2.517, 4.36, -4.369], [-3.779, 2.18, -4.364], [-3.775, -2.182, -4.363], [-1.258, 2.18, -4.364], [-5.035, -0.0, -4.364], [-5.035, -1.453, -3.853], [-1.258, 5.086, -3.854], [-3.777, 0.726, -3.855], [-5.036, 2.907, -3.852], [-1.259, 0.727, -3.853], [-2.519, 2.906, -3.852], [-2.517, -1.454, -3.853], [-5.036, -1.454, -2.313], [-1.259, 5.088, -2.313], [-3.777, 0.727, -2.313], [-5.036, 2.907, -2.313], [-1.259, 0.727, -2.313], [-2.518, 2.907, -2.313], [-2.518, -1.454, -2.313], [-3.777, -0.727, -1.799], [-5.036, 1.454, -1.799], [-2.518, 1.454, -1.799], [-3.777, 3.634, -1.799], [-5.036, -2.907, -1.799], [-1.259, 3.634, -1.799], [-1.259, -0.727, -1.799], [-3.777, -0.727, -0.257], [-5.036, 1.454, -0.257], [-2.518, 1.454, -0.257], [-3.777, 3.634, -0.257], [-5.036, -2.907, -0.257], [-1.259, 3.634, -0.257], [-1.259, -0.727, -0.257], [-2.518, 0.0, 0.257], [-3.777, 2.18, 0.257], [-1.259, 2.18, 0.257], [-2.518, 4.361, 0.257], [-3.777, -2.18, 0.257], [-5.036, 0.0, 0.257], [-1.259, 6.541, 0.257], [-2.518, 0.0, 1.799], [-3.777, 2.18, 1.799], [-1.259, 2.18, 1.799], [-2.518, 4.361, 1.799], [-3.777, -2.18, 1.799], [-5.036, 0.0, 1.799], [-1.259, 6.541, 1.799], [-1.259, 0.727, 2.313], [-2.518, 2.907, 2.313], [-5.036, -1.454, 2.313], [-1.259, 5.088, 2.313], [-2.518, -1.454, 2.313], [-3.777, 0.727, 2.313], [-5.036, 2.907, 2.313], [-1.259, 0.726, 3.852], [-2.518, 2.907, 3.853], [-5.036, -1.454, 3.852], [-1.259, 5.086, 3.852], [-2.518, -1.455, 3.852], [-3.776, 0.726, 3.852], [-5.035, 2.907, 3.852], [-5.035, 1.452, 4.363], [-3.777, -0.728, 4.365], [-5.035, -2.907, 4.364], [-1.26, -0.728, 4.363], [-2.517, 1.453, 4.366], [-3.778, 3.633, 4.365], [-1.259, 3.633, 4.366], [-5.035, -2.908, 5.904], [-1.26, -0.727, 5.904], [-5.036, 1.451, 5.904], [-3.777, -0.727, 5.907], [-2.517, 1.452, 5.909], [-1.26, 3.633, 5.908], [-3.778, 3.632, 5.908], [0.0, -0.001, 6.413], [-3.777, 2.177, 6.419], [-1.256, 2.179, 6.418], [-2.52, 4.362, 6.419], [-3.778, -2.181, 6.419], [-2.518, -0.003, 6.421], [-5.036, -0.001, 6.421], [-0.001, 0.0, 7.954], [-1.258, 2.178, 7.965], [-2.52, 4.358, 7.965], [-3.776, 2.178, 7.967], [-3.779, -2.183, 7.966], [-2.517, -0.002, 7.97], [-5.036, 0.0, 7.969], [-2.516, 2.904, 8.458], [-1.262, 5.096, 8.457], [-5.042, 2.903, 8.46], [-1.253, 0.722, 8.463], [-5.036, -1.451, 8.474], [-2.526, -1.458, 8.474], [-3.772, 0.722, 8.478], [-1.266, 5.093, 10.044], [-5.036, 2.902, 10.051], [-1.259, 0.725, 10.055], [-2.518, 2.908, 10.063], [-2.527, -1.464, 10.067], [-3.771, 0.724, 10.07], [-5.041, -1.446, 10.071], [-1.282, 3.667, 10.499], [-3.784, 3.594, 10.508], [-5.032, 1.442, 10.523], [-1.282, -0.734, 10.528], [-2.482, 1.463, 10.532], [-5.029, -2.899, 10.537], [-3.785, -0.732, 10.588], [-1.28, 6.484, 12.404], [-3.626, 1.063, 12.55], [-0.716, 2.78, 12.556], [-2.388, -1.867, 12.568], [-0.96, 4.308, 15.985], [-4.753, 3.534, 15.982], [-2.192, 0.64, 16.003], [-2.651, 2.818, 19.207], [-1.392, 6.453, 19.219], [-3.916, -0.818, 19.207], [-4.312, 1.358, 22.432], [-3.078, 5.012, 22.425], [-0.566, 2.078, 22.428]]}, "structure_relaxed_in_r2scan": {"lattice_angstrom": [[-1.259, 6.541, 0.0], [-5.035, -4.361, 0.0], [-1.035, 1.406, 36.314]], "species": ["Ca", "Ca", "Ca", "Ca", "C", "C", "C", "C", "C", "C", "C", "C", "C", "C", "C", "C", "C", "C", "C", "C", "C", "C", "C", "C", "C", "C", "C", "C", "C", "C", "C", "C", "C", "C", "C", "C", "C", "C", "C", "C", "C", "C", "C", "C", "C", "C", "C", "C", "C", "C", "C", "C", "C", "C", "C", "C", "C", "C", "C", "C", "C", "C", "C", "C", "C", "C", "C", "C", "C", "C", "C", "C", "C", "C", "C", "C", "C", "C", "C", "C", "C", "C", "C", "C", "C", "C", "C", "C", "C", "C", "C", "C", "C", "C", "C", "C", "C", "C", "C", "C", "C", "C", "C", "C", "C", "C", "C", "C", "C", "C", "C", "C", "C", "C", "C", "C", "C", "C", "C", "C", "C", "C", "C", "C", "C", "C", "C", "C", "C", "C", "C", "C", "C", "C", "C", "C", "C", "C", "C", "C", "C", "C", "C", "C", "Ca", "Ca", "Ca", "Ca", "Ca", "Ca", "Ca", "Ca", "Ca", "Ca", "Ca", "Ca", "Ca"], "cartesian_positions_angstrom": [[-1.23, -0.721, -10.487], [-3.507, -2.644, -10.439], [-1.71, 2.22, -10.426], [-4.729, 0.381, -10.428], [-5.033, -1.455, -8.515], [-2.526, -1.45, -8.482], [-1.253, 5.078, -8.482], [-1.254, 0.733, -8.482], [-2.548, 2.932, -8.418], [-3.742, 0.739, -8.403], [-5.047, 2.871, -8.41], [-5.035, -2.914, -8.015], [-3.773, -0.724, -8.015], [-1.265, 3.635, -8.02], [-1.258, -0.728, -8.014], [-3.792, 3.634, -8.005], [-5.029, 1.441, -8.002], [-2.51, 1.465, -8.0], [-1.258, -0.727, -6.429], [-3.781, -0.727, -6.416], [-5.035, -2.903, -6.417], [-3.788, 3.638, -6.407], [-1.258, 3.63, -6.418], [-5.034, 1.443, -6.404], [-2.509, 1.46, -6.405], [-5.035, -4.361, -5.923], [-2.519, -0.0, -5.924], [-2.518, 4.359, -5.925], [-5.037, -0.006, -5.915], [-3.776, 2.18, -5.915], [-3.781, -2.178, -5.914], [-1.255, 2.182, -5.913], [-0.0, 0.0, -4.369], [-2.518, 0.001, -4.37], [-2.519, 4.36, -4.37], [-3.776, 2.181, -4.364], [-3.781, -2.179, -4.363], [-1.256, 2.183, -4.363], [-5.036, -0.004, -4.364], [-5.036, -1.454, -3.851], [-1.26, 5.087, -3.858], [-3.777, 0.726, -3.856], [-5.036, 2.907, -3.856], [-1.259, 0.728, -3.858], [-2.517, 2.907, -3.856], [-2.518, -1.454, -3.858], [-5.036, -1.454, -2.313], [-1.259, 5.088, -2.313], [-3.777, 0.727, -2.313], [-5.036, 2.907, -2.313], [-1.259, 0.727, -2.313], [-2.518, 2.907, -2.313], [-2.518, -1.454, -2.313], [-3.777, -0.727, -1.799], [-5.036, 1.454, -1.799], [-2.518, 1.454, -1.799], [-3.777, 3.634, -1.799], [-5.036, -2.907, -1.799], [-1.259, 3.634, -1.799], [-1.259, -0.727, -1.799], [-3.777, -0.727, -0.257], [-5.036, 1.454, -0.257], [-2.518, 1.454, -0.257], [-3.777, 3.634, -0.257], [-5.036, -2.907, -0.257], [-1.259, 3.634, -0.257], [-1.259, -0.727, -0.257], [-2.518, 0.0, 0.257], [-3.777, 2.18, 0.257], [-1.259, 2.18, 0.257], [-2.518, 4.361, 0.257], [-3.777, -2.18, 0.257], [-5.036, 0.0, 0.257], [-1.259, 6.541, 0.257], [-2.518, 0.0, 1.799], [-3.777, 2.18, 1.799], [-1.259, 2.18, 1.799], [-2.518, 4.361, 1.799], [-3.777, -2.18, 1.799], [-5.036, 0.0, 1.799], [-1.259, 6.541, 1.799], [-1.259, 0.727, 2.313], [-2.518, 2.907, 2.313], [-5.036, -1.454, 2.313], [-1.259, 5.088, 2.313], [-2.518, -1.454, 2.313], [-3.777, 0.727, 2.313], [-5.036, 2.907, 2.313], [-1.259, 0.726, 3.854], [-2.518, 2.906, 3.856], [-5.036, -1.454, 3.854], [-1.258, 5.087, 3.855], [-2.518, -1.454, 3.854], [-3.776, 0.727, 3.854], [-5.036, 2.907, 3.854], [-5.034, 1.453, 4.366], [-3.776, -0.728, 4.367], [-5.036, -2.907, 4.366], [-1.259, -0.728, 4.366], [-2.517, 1.451, 4.369], [-3.778, 3.633, 4.368], [-1.258, 3.634, 4.369], [-5.036, -2.908, 5.908], [-1.259, -0.727, 5.909], [-5.035, 1.452, 5.909], [-3.777, -0.727, 5.912], [-2.518, 1.452, 5.914], [-1.258, 3.633, 5.914], [-3.778, 3.634, 5.913], [0.0, -0.001, 6.414], [-3.777, 2.178, 6.421], [-1.257, 2.179, 6.421], [-2.518, 4.36, 6.42], [-3.78, -2.181, 6.422], [-2.518, -0.004, 6.425], [-5.033, 0.001, 6.424], [-0.001, -0.0, 7.96], [-1.258, 2.178, 7.973], [-2.519, 4.361, 7.973], [-3.778, 2.179, 7.974], [-3.781, -2.182, 7.977], [-2.517, -0.003, 7.98], [-5.036, 0.003, 7.979], [-2.517, 2.904, 8.456], [-1.26, 5.095, 8.463], [-5.042, 2.903, 8.464], [-1.254, 0.721, 8.468], [-5.04, -1.45, 8.476], [-2.524, -1.461, 8.477], [-3.771, 0.725, 8.482], [-1.267, 5.092, 10.049], [-5.037, 2.902, 10.051], [-1.257, 0.726, 10.054], [-2.518, 2.906, 10.065], [-2.531, -1.465, 10.076], [-3.768, 0.723, 10.078], [-5.042, -1.443, 10.076], [-1.283, 3.664, 10.467], [-3.786, 3.597, 10.478], [-5.032, 1.443, 10.516], [-1.282, -0.735, 10.515], [-2.481, 1.462, 10.503], [-5.031, -2.897, 10.52], [-3.785, -0.73, 10.58], [-1.294, 6.506, 12.403], [-3.585, 1.08, 12.548], [-0.647, 2.85, 12.536], [-2.387, -1.895, 12.554], [-0.951, 4.286, 15.948], [-4.733, 3.532, 15.934], [-2.174, 0.621, 15.94], [-2.656, 2.803, 19.183], [-1.401, 6.441, 19.184], [-3.916, -0.824, 19.18], [-4.381, 1.38, 22.433], [-3.116, 5.024, 22.422], [-0.605, 2.093, 22.435]]}}, {"contact_face": "(111)", "contact_strains_percent": [-2.3, -2.3], "area_angstrom2": 38.4, "formula": "C126Ca17", "electron_barrier_eV": 4.1, "hole_barrier_eV": 1.2, "interface_energy_J_per_m2": 2.79, "k_mesh": [6, 6, 1], "largest_force_eV_per_angstrom": 0.218, "relaxation_settled": true, "thickest_mixed_layer_angstrom": 0.0, "contact_atoms": 17, "contact_atoms_over_3.6_angstrom_from_the_semiconductors": 9, "structure_from_the_learned_potential": {"lattice_angstrom": [[-1.259, 6.541, 0.0], [-5.035, -4.361, 0.0], [-1.297, 1.987, 34.282]], "species": ["Ca", "Ca", "Ca", "Ca", "C", "C", "C", "C", "C", "C", "C", "C", "C", "C", "C", "C", "C", "C", "C", "C", "C", "C", "C", "C", "C", "C", "C", "C", "C", "C", "C", "C", "C", "C", "C", "C", "C", "C", "C", "C", "C", "C", "C", "C", "C", "C", "C", "C", "C", "C", "C", "C", "C", "C", "C", "C", "C", "C", "C", "C", "C", "C", "C", "C", "C", "C", "C", "C", "C", "C", "C", "C", "C", "C", "C", "C", "C", "C", "C", "C", "C", "C", "C", "C", "C", "C", "C", "C", "C", "C", "C", "C", "C", "C", "C", "C", "C", "C", "C", "C", "C", "C", "C", "C", "C", "C", "C", "C", "C", "C", "C", "C", "C", "C", "C", "C", "C", "C", "C", "C", "C", "C", "C", "C", "C", "C", "C", "C", "C", "C", "Ca", "Ca", "Ca", "Ca", "Ca", "Ca", "Ca", "Ca", "Ca", "Ca", "Ca", "Ca", "Ca"], "cartesian_positions_angstrom": [[-1.27, -0.728, -10.467], [-1.782, 2.155, -10.462], [-3.545, -2.582, -10.455], [-4.825, 0.438, -10.454], [-5.038, -1.453, -8.548], [-1.254, 0.732, -8.496], [-2.525, -1.45, -8.493], [-1.259, 5.081, -8.493], [-3.739, 0.736, -8.462], [-5.043, 2.87, -8.458], [-2.544, 2.935, -8.455], [-3.77, -0.724, -8.032], [-1.264, 3.636, -8.031], [-5.034, -2.914, -8.032], [-5.028, 1.444, -8.006], [-2.512, 1.463, -8.007], [-3.786, 3.634, -8.006], [-1.258, -0.726, -8.004], [-5.034, -2.904, -6.421], [-1.259, -0.728, -6.425], [-2.508, 1.463, -6.412], [-5.033, 1.444, -6.41], [-1.253, 3.632, -6.42], [-3.788, 3.64, -6.41], [-3.778, -0.727, -6.422], [-2.517, 4.359, -5.919], [-1.253, 2.183, -5.913], [-3.782, -2.176, -5.913], [-3.776, 2.182, -5.913], [-6.292, 2.18, -5.918], [-2.517, 0.004, -5.918], [-5.032, -0.006, -5.914], [-3.778, 2.181, -4.368], [-3.779, -2.18, -4.366], [-1.256, 2.182, -4.364], [-2.516, 4.36, -4.369], [-6.293, 2.181, -4.37], [-5.034, 0.001, -4.367], [-2.516, -0.001, -4.368], [-5.034, -1.451, -3.853], [-1.257, 5.087, -3.856], [-3.774, 0.727, -3.855], [-5.036, 2.908, -3.855], [-1.258, 0.728, -3.855], [-2.518, 2.907, -3.856], [-2.517, -1.455, -3.855], [-5.036, -1.454, -2.313], [-1.259, 5.088, -2.313], [-3.777, 0.727, -2.313], [-5.036, 2.907, -2.313], [-1.259, 0.727, -2.313], [-2.518, 2.907, -2.313], [-2.518, -1.454, -2.313], [-3.777, -0.727, -1.799], [-5.036, 1.454, -1.799], [-2.518, 1.454, -1.799], [-3.777, 3.634, -1.799], [-5.036, -2.907, -1.799], [-1.259, 3.634, -1.799], [-1.259, -0.727, -1.799], [-3.777, -0.727, -0.257], [-5.036, 1.454, -0.257], [-2.518, 1.454, -0.257], [-3.777, 3.634, -0.257], [-5.036, -2.907, -0.257], [-1.259, 3.634, -0.257], [-1.259, -0.727, -0.257], [-2.518, 0.0, 0.257], [-3.777, 2.18, 0.257], [-1.259, 2.18, 0.257], [-2.518, 4.361, 0.257], [-3.777, -2.18, 0.257], [-5.036, 0.0, 0.257], [-1.259, 6.541, 0.257], [-2.518, 0.0, 1.799], [-3.777, 2.18, 1.799], [-1.259, 2.18, 1.799], [-2.518, 4.361, 1.799], [-3.777, -2.18, 1.799], [-5.036, 0.0, 1.799], [-1.259, 6.541, 1.799], [-1.259, 0.727, 2.313], [-2.518, 2.907, 2.313], [-5.036, -1.454, 2.313], [-1.259, 5.088, 2.313], [-2.518, -1.454, 2.313], [-3.777, 0.727, 2.313], [-5.036, 2.907, 2.313], [-1.259, 0.725, 3.853], [-2.516, 2.906, 3.856], [-5.036, -1.454, 3.855], [-1.26, 5.088, 3.851], [-2.518, -1.454, 3.855], [-3.778, 0.723, 3.854], [-5.037, 2.906, 3.855], [-5.038, 1.451, 4.364], [-1.258, 3.637, 4.365], [-1.258, -0.728, 4.364], [-2.518, 1.451, 4.364], [-3.777, -0.73, 4.37], [-3.777, 3.633, 4.365], [-5.037, -2.909, 4.368], [-5.038, 1.451, 5.91], [-1.259, -0.729, 5.909], [-2.518, 1.455, 5.91], [-3.778, -0.726, 5.918], [-1.26, 3.636, 5.911], [-3.777, 3.635, 5.913], [-5.036, -2.913, 5.917], [-3.785, 2.177, 6.406], [-2.509, -0.002, 6.407], [-1.258, 2.188, 6.412], [-0.003, -0.009, 6.42], [-5.041, 0.002, 6.418], [-2.514, 4.364, 6.413], [-3.779, -2.183, 6.42], [-2.512, 0.002, 7.999], [-3.786, 2.171, 8.0], [-1.269, 2.196, 8.002], [-3.78, -2.183, 8.0], [-5.032, -0.005, 8.024], [-0.007, 0.006, 8.027], [-2.526, 4.359, 8.017], [-3.751, 0.705, 8.44], [-2.559, 2.908, 8.443], [-2.518, -1.457, 8.478], [-1.257, 0.77, 8.469], [-5.045, 2.893, 8.488], [-5.036, -1.448, 8.496], [-1.262, 5.076, 8.532], [-1.455, -0.439, 10.423], [-4.607, 1.34, 10.461], [-3.739, -2.233, 10.469], [-1.515, 2.939, 10.5], [-0.445, 0.58, 13.931], [-2.991, 3.485, 13.929], [-4.227, -0.174, 13.926], [-2.567, 1.28, 17.139], [-3.824, -2.353, 17.146], [-1.306, 4.913, 17.148], [-4.655, 1.987, 20.365], [-0.904, 2.702, 20.371], [-2.157, -0.898, 20.36]]}, "structure_relaxed_in_r2scan": {"lattice_angstrom": [[-1.259, 6.541, 0.0], [-5.035, -4.361, 0.0], [-1.273, 2.024, 34.22]], "species": ["Ca", "Ca", "Ca", "Ca", "C", "C", "C", "C", "C", "C", "C", "C", "C", "C", "C", "C", "C", "C", "C", "C", "C", "C", "C", "C", "C", "C", "C", "C", "C", "C", "C", "C", "C", "C", "C", "C", "C", "C", "C", "C", "C", "C", "C", "C", "C", "C", "C", "C", "C", "C", "C", "C", "C", "C", "C", "C", "C", "C", "C", "C", "C", "C", "C", "C", "C", "C", "C", "C", "C", "C", "C", "C", "C", "C", "C", "C", "C", "C", "C", "C", "C", "C", "C", "C", "C", "C", "C", "C", "C", "C", "C", "C", "C", "C", "C", "C", "C", "C", "C", "C", "C", "C", "C", "C", "C", "C", "C", "C", "C", "C", "C", "C", "C", "C", "C", "C", "C", "C", "C", "C", "C", "C", "C", "C", "C", "C", "C", "C", "C", "C", "Ca", "Ca", "Ca", "Ca", "Ca", "Ca", "Ca", "Ca", "Ca", "Ca", "Ca", "Ca", "Ca"], "cartesian_positions_angstrom": [[-1.25, -0.716, -10.486], [-1.748, 2.217, -10.433], [-3.546, -2.614, -10.431], [-4.76, 0.408, -10.436], [-5.034, -1.452, -8.511], [-1.253, 0.735, -8.482], [-2.524, -1.45, -8.482], [-1.255, 5.081, -8.483], [-3.741, 0.739, -8.409], [-5.043, 2.871, -8.408], [-2.544, 2.93, -8.402], [-3.772, -0.722, -8.018], [-1.264, 3.636, -8.023], [-5.034, -2.913, -8.02], [-5.028, 1.44, -8.004], [-2.509, 1.464, -8.003], [-3.79, 3.635, -8.007], [-1.257, -0.726, -8.017], [-5.034, -2.903, -6.418], [-1.258, -0.726, -6.431], [-2.509, 1.46, -6.407], [-5.034, 1.443, -6.408], [-1.257, 3.631, -6.418], [-3.788, 3.639, -6.408], [-3.781, -0.728, -6.418], [-2.519, 4.362, -5.927], [-1.256, 2.182, -5.918], [-3.78, -2.178, -5.917], [-3.777, 2.18, -5.919], [-6.294, 2.179, -5.926], [-2.517, 0.0, -5.926], [-5.036, -0.004, -5.918], [-3.777, 2.181, -4.366], [-3.778, -2.179, -4.365], [-1.257, 2.181, -4.365], [-2.519, 4.362, -4.37], [-6.295, 2.18, -4.37], [-5.036, -0.002, -4.365], [-2.517, -0.0, -4.37], [-5.036, -1.454, -3.854], [-1.259, 5.087, -3.858], [-3.777, 0.726, -3.858], [-5.036, 2.907, -3.858], [-1.259, 0.726, -3.858], [-2.518, 2.908, -3.858], [-2.518, -1.454, -3.858], [-5.036, -1.454, -2.313], [-1.259, 5.088, -2.313], [-3.777, 0.727, -2.313], [-5.036, 2.907, -2.313], [-1.259, 0.727, -2.313], [-2.518, 2.907, -2.313], [-2.518, -1.454, -2.313], [-3.777, -0.727, -1.799], [-5.036, 1.454, -1.799], [-2.518, 1.454, -1.799], [-3.777, 3.634, -1.799], [-5.036, -2.907, -1.799], [-1.259, 3.634, -1.799], [-1.259, -0.727, -1.799], [-3.777, -0.727, -0.257], [-5.036, 1.454, -0.257], [-2.518, 1.454, -0.257], [-3.777, 3.634, -0.257], [-5.036, -2.907, -0.257], [-1.259, 3.634, -0.257], [-1.259, -0.727, -0.257], [-2.518, 0.0, 0.257], [-3.777, 2.18, 0.257], [-1.259, 2.18, 0.257], [-2.518, 4.361, 0.257], [-3.777, -2.18, 0.257], [-5.036, 0.0, 0.257], [-1.259, 6.541, 0.257], [-2.518, 0.0, 1.799], [-3.777, 2.18, 1.799], [-1.259, 2.18, 1.799], [-2.518, 4.361, 1.799], [-3.777, -2.18, 1.799], [-5.036, 0.0, 1.799], [-1.259, 6.541, 1.799], [-1.259, 0.727, 2.313], [-2.518, 2.907, 2.313], [-5.036, -1.454, 2.313], [-1.259, 5.088, 2.313], [-2.518, -1.454, 2.313], [-3.777, 0.727, 2.313], [-5.036, 2.907, 2.313], [-1.258, 0.726, 3.857], [-2.518, 2.907, 3.858], [-5.035, -1.454, 3.858], [-1.259, 5.087, 3.854], [-2.518, -1.454, 3.857], [-3.777, 0.726, 3.859], [-5.036, 2.907, 3.858], [-5.037, 1.452, 4.365], [-1.258, 3.635, 4.365], [-1.257, -0.728, 4.364], [-2.517, 1.453, 4.366], [-3.776, -0.728, 4.37], [-3.778, 3.634, 4.369], [-5.036, -2.908, 4.37], [-5.04, 1.452, 5.919], [-1.255, -0.73, 5.914], [-2.517, 1.452, 5.92], [-3.775, -0.729, 5.927], [-1.259, 3.638, 5.919], [-3.777, 3.633, 5.925], [-5.037, -2.908, 5.928], [-3.784, 2.173, 6.403], [-2.506, -0.006, 6.409], [-1.261, 2.19, 6.412], [-0.003, -0.006, 6.422], [-5.037, 0.002, 6.416], [-2.515, 4.362, 6.416], [-3.778, -2.184, 6.431], [-2.503, -0.002, 8.003], [-3.782, 2.169, 8.004], [-1.264, 2.194, 8.009], [-3.777, -2.185, 8.018], [-5.029, -0.004, 8.02], [-0.001, 0.002, 8.024], [-2.523, 4.355, 8.014], [-3.748, 0.705, 8.386], [-2.552, 2.901, 8.405], [-2.516, -1.459, 8.478], [-1.251, 0.764, 8.436], [-5.039, 2.89, 8.481], [-5.034, -1.446, 8.491], [-1.261, 5.077, 8.506], [-1.453, -0.402, 10.416], [-4.602, 1.291, 10.419], [-3.748, -2.26, 10.49], [-1.538, 3.015, 10.466], [-0.472, 0.582, 13.872], [-3.01, 3.48, 13.887], [-4.24, -0.17, 13.883], [-2.565, 1.264, 17.119], [-3.785, -2.293, 17.131], [-1.328, 4.913, 17.148], [-4.605, 2.021, 20.35], [-0.846, 2.741, 20.361], [-2.108, -0.875, 20.348]]}}, {"contact_face": "(111)", "contact_strains_percent": [-4.1, -4.1], "area_angstrom2": 49.4, "formula": "C162Ca20", "electron_barrier_eV": 3.8, "hole_barrier_eV": 1.5, "interface_energy_J_per_m2": 2.69, "k_mesh": [4, 4, 1], "largest_force_eV_per_angstrom": 0.249, "relaxation_settled": true, "thickest_mixed_layer_angstrom": 0.0, "contact_atoms": 20, "contact_atoms_over_3.6_angstrom_from_the_semiconductors": 12, "structure_from_the_learned_potential": {"lattice_angstrom": [[7.553, 0.0, 0.0], [-3.777, 6.541, 0.0], [-1.338, 0.659, 34.396]], "species": ["Ca", "Ca", "Ca", "Ca", "C", "C", "C", "C", "C", "C", "C", "C", "C", "C", "C", "C", "C", "C", "C", "C", "C", "C", "C", "C", "C", "C", "C", "C", "C", "C", "C", "C", "C", "C", "C", "C", "C", "C", "C", "C", "C", "C", "C", "C", "C", "C", "C", "C", "C", "C", "C", "C", "C", "C", "C", "C", "C", "C", "C", "C", "C", "C", "C", "C", "C", "C", "C", "C", "C", "C", "C", "C", "C", "C", "C", "C", "C", "C", "C", "C", "C", "C", "C", "C", "C", "C", "C", "C", "C", "C", "C", "C", "C", "C", "C", "C", "C", "C", "C", "C", "C", "C", "C", "C", "C", "C", "C", "C", "C", "C", "C", "C", "C", "C", "C", "C", "C", "C", "C", "C", "C", "C", "C", "C", "C", "C", "C", "C", "C", "C", "C", "C", "C", "C", "C", "C", "C", "C", "C", "C", "C", "C", "C", "C", "C", "C", "C", "C", "C", "C", "C", "C", "C", "C", "C", "C", "C", "C", "C", "C", "C", "C", "C", "C", "C", "C", "Ca", "Ca", "Ca", "Ca", "Ca", "Ca", "Ca", "Ca", "Ca", "Ca", "Ca", "Ca", "Ca", "Ca", "Ca", "Ca"], "cartesian_positions_angstrom": [[0.01, 1.451, -10.505], [3.784, 1.623, -10.475], [-2.033, 4.631, -10.474], [2.038, 4.64, -10.477], [3.777, 5.091, -8.53], [2.515, 2.905, -8.529], [5.036, 2.906, -8.531], [-0.001, 2.926, -8.504], [6.277, 0.716, -8.506], [1.277, 0.717, -8.502], [1.241, 5.097, -8.393], [3.776, 0.708, -8.389], [-1.242, 5.097, -8.39], [3.777, 3.635, -8.058], [1.257, 3.633, -8.039], [2.516, 5.816, -8.039], [0.001, 1.453, -8.041], [-1.256, 3.632, -8.037], [5.039, 1.451, -8.038], [2.517, 1.451, -8.036], [-2.515, 5.817, -8.037], [0.0, 5.814, -8.005], [3.777, 3.635, -6.429], [0.0, 1.455, -6.431], [1.262, 3.63, -6.413], [2.525, 5.814, -6.413], [-1.261, 3.629, -6.412], [5.038, 1.459, -6.413], [-2.525, 5.815, -6.411], [2.516, 1.459, -6.411], [0.001, 5.816, -6.372], [3.777, 2.185, -5.923], [5.033, 4.358, -5.923], [6.294, 2.18, -5.922], [2.521, 4.358, -5.924], [1.259, 2.18, -5.921], [3.776, 6.543, -5.921], [-0.0, 4.358, -5.913], [1.264, 6.544, -5.913], [-1.263, 6.543, -5.913], [5.036, 4.361, -4.368], [3.777, 2.182, -4.368], [2.519, 4.361, -4.368], [2.516, 0.002, -4.362], [1.258, 2.18, -4.366], [-1.257, 2.18, -4.367], [7.553, 0.002, -4.366], [0.0, 4.358, -4.363], [5.038, 0.002, -4.363], [5.037, 2.907, -3.856], [3.777, 5.088, -3.856], [6.296, 0.728, -3.852], [0.0, 2.906, -3.852], [-1.259, 5.087, -3.854], [1.258, 0.727, -3.852], [2.518, 2.908, -3.855], [1.26, 5.087, -3.854], [3.778, 0.728, -3.854], [5.036, 2.907, -2.313], [3.777, 5.088, -2.313], [6.294, 0.727, -2.313], [0.0, 2.907, -2.313], [-1.259, 5.088, -2.313], [1.259, 0.727, -2.313], [2.518, 2.907, -2.313], [1.259, 5.088, -2.313], [3.777, 0.727, -2.313], [-1.259, 3.634, -1.799], [-2.518, 5.814, -1.799], [0.0, 1.454, -1.799], [1.259, 3.634, -1.799], [0.0, 5.814, -1.799], [2.518, 1.454, -1.799], [3.777, 3.634, -1.799], [2.518, 5.814, -1.799], [5.036, 1.454, -1.799], [-1.259, 3.634, -0.257], [-2.518, 5.814, -0.257], [0.0, 1.454, -0.257], [1.259, 3.634, -0.257], [0.0, 5.814, -0.257], [2.518, 1.454, -0.257], [3.777, 3.634, -0.257], [2.518, 5.814, -0.257], [5.036, 1.454, -0.257], [0.0, 4.361, 0.257], [-1.259, 6.541, 0.257], [1.259, 2.18, 0.257], [2.518, 4.361, 0.257], [1.259, 6.541, 0.257], [3.777, 2.18, 0.257], [5.036, 4.361, 0.257], [0.0, 0.0, 0.257], [-1.259, 2.18, 0.257], [0.0, 4.361, 1.799], [-1.259, 6.541, 1.799], [1.259, 2.18, 1.799], [2.518, 4.361, 1.799], [1.259, 6.541, 1.799], [3.777, 2.18, 1.799], [5.036, 4.361, 1.799], [0.0, 0.0, 1.799], [-1.259, 2.18, 1.799], [1.259, 5.088, 2.313], [3.777, 0.727, 2.313], [2.518, 2.907, 2.313], [3.777, 5.088, 2.313], [6.294, 0.727, 2.313], [5.036, 2.907, 2.313], [-1.259, 5.088, 2.313], [1.259, 0.727, 2.313], [0.0, 2.907, 2.313], [1.26, 5.087, 3.852], [3.776, 0.726, 3.854], [2.517, 2.908, 3.851], [3.776, 5.087, 3.852], [6.294, 0.727, 3.855], [5.036, 2.907, 3.855], [-1.259, 5.087, 3.854], [1.258, 0.727, 3.854], [-0.001, 2.907, 3.855], [2.517, 1.457, 4.363], [0.002, 5.812, 4.363], [-2.52, 5.812, 4.363], [5.035, 1.454, 4.367], [1.259, 3.634, 4.365], [3.776, 3.635, 4.365], [2.518, 5.813, 4.366], [-1.259, 3.634, 4.368], [-0.0, 1.454, 4.368], [0.002, 5.812, 5.91], [2.517, 1.456, 5.912], [-2.523, 5.812, 5.911], [5.038, 1.456, 5.92], [2.517, 5.813, 5.92], [3.775, 3.634, 5.919], [1.258, 3.634, 5.919], [-0.004, 1.455, 5.922], [-1.26, 3.629, 5.921], [2.516, -0.001, 6.374], [1.264, 6.541, 6.41], [0.002, 4.356, 6.41], [3.778, 2.185, 6.411], [7.546, -0.0, 6.413], [1.256, 2.185, 6.412], [5.031, 4.355, 6.412], [6.294, 2.18, 6.427], [2.517, 4.36, 6.429], [-1.263, 6.544, 7.99], [1.253, 6.542, 8.03], [-0.004, 4.365, 8.029], [3.77, 2.182, 8.031], [5.032, 4.364, 8.032], [3.774, 6.541, 8.035], [2.513, 4.363, 8.037], [1.258, 2.182, 8.033], [6.29, 2.183, 8.052], [3.756, 0.718, 8.387], [-1.262, 5.11, 8.388], [1.274, 0.718, 8.394], [1.236, 5.099, 8.494], [3.79, 5.098, 8.5], [2.514, 2.889, 8.5], [-0.0, 2.913, 8.524], [5.029, 2.909, 8.524], [6.288, 0.726, 8.525], [0.445, 1.178, 10.472], [4.496, 1.174, 10.492], [-1.304, 4.214, 10.482], [2.482, 4.366, 10.507], [2.45, 2.2, 13.983], [0.561, 5.472, 13.979], [6.226, 2.2, 13.982], [4.339, 5.472, 13.979], [0.544, 3.271, 17.206], [2.432, -0.0, 17.202], [4.32, 3.271, 17.205], [6.209, -0.0, 17.203], [-1.343, 4.342, 20.425], [0.546, 1.07, 20.426], [2.434, 4.339, 20.427], [4.322, 1.07, 20.421]]}, "structure_relaxed_in_r2scan": {"lattice_angstrom": [[7.553, 0.0, 0.0], [-3.777, 6.541, 0.0], [-1.388, 0.759, 34.171]], "species": ["Ca", "Ca", "Ca", "Ca", "C", "C", "C", "C", "C", "C", "C", "C", "C", "C", "C", "C", "C", "C", "C", "C", "C", "C", "C", "C", "C", "C", "C", "C", "C", "C", "C", "C", "C", "C", "C", "C", "C", "C", "C", "C", "C", "C", "C", "C", "C", "C", "C", "C", "C", "C", "C", "C", "C", "C", "C", "C", "C", "C", "C", "C", "C", "C", "C", "C", "C", "C", "C", "C", "C", "C", "C", "C", "C", "C", "C", "C", "C", "C", "C", "C", "C", "C", "C", "C", "C", "C", "C", "C", "C", "C", "C", "C", "C", "C", "C", "C", "C", "C", "C", "C", "C", "C", "C", "C", "C", "C", "C", "C", "C", "C", "C", "C", "C", "C", "C", "C", "C", "C", "C", "C", "C", "C", "C", "C", "C", "C", "C", "C", "C", "C", "C", "C", "C", "C", "C", "C", "C", "C", "C", "C", "C", "C", "C", "C", "C", "C", "C", "C", "C", "C", "C", "C", "C", "C", "C", "C", "C", "C", "C", "C", "C", "C", "C", "C", "C", "C", "Ca", "Ca", "Ca", "Ca", "Ca", "Ca", "Ca", "Ca", "Ca", "Ca", "Ca", "Ca", "Ca", "Ca", "Ca", "Ca"], "cartesian_positions_angstrom": [[0.017, 1.446, -10.51], [3.794, 1.6, -10.418], [-2.007, 4.637, -10.417], [2.047, 4.634, -10.42], [3.779, 5.088, -8.494], [2.523, 2.907, -8.494], [5.034, 2.908, -8.493], [0.002, 2.927, -8.506], [6.281, 0.717, -8.506], [1.278, 0.716, -8.504], [1.248, 5.094, -8.342], [3.778, 0.716, -8.329], [-1.246, 5.093, -8.33], [3.778, 3.636, -8.03], [1.258, 3.629, -8.032], [2.521, 5.82, -8.032], [0.001, 1.455, -8.051], [-1.254, 3.627, -8.033], [5.046, 1.453, -8.033], [2.513, 1.453, -8.029], [-2.518, 5.82, -8.028], [0.001, 5.816, -8.022], [3.776, 3.634, -6.43], [0.0, 1.454, -6.444], [1.262, 3.632, -6.417], [2.522, 5.814, -6.416], [-1.261, 3.632, -6.415], [5.037, 1.458, -6.415], [-2.522, 5.813, -6.414], [2.517, 1.459, -6.415], [-0.001, 5.815, -6.366], [3.777, 2.183, -5.922], [5.033, 4.359, -5.923], [6.296, 2.18, -5.931], [2.519, 4.36, -5.924], [1.258, 2.18, -5.93], [3.777, 6.543, -5.929], [0.0, 4.358, -5.916], [1.262, 6.543, -5.916], [-1.262, 6.544, -5.916], [5.035, 4.36, -4.369], [3.777, 2.181, -4.368], [2.518, 4.36, -4.37], [2.516, 0.001, -4.364], [1.257, 2.18, -4.372], [-1.257, 2.18, -4.372], [7.553, 0.002, -4.371], [-0.0, 4.358, -4.362], [5.037, 0.001, -4.363], [5.036, 2.907, -3.858], [3.777, 5.088, -3.858], [6.296, 0.728, -3.857], [0.0, 2.906, -3.856], [-1.26, 5.088, -3.856], [1.258, 0.728, -3.856], [2.517, 2.907, -3.858], [1.26, 5.087, -3.856], [3.776, 0.727, -3.856], [5.036, 2.907, -2.313], [3.777, 5.088, -2.313], [6.294, 0.727, -2.313], [0.0, 2.907, -2.313], [-1.259, 5.088, -2.313], [1.259, 0.727, -2.313], [2.518, 2.907, -2.313], [1.259, 5.088, -2.313], [3.777, 0.727, -2.313], [-1.259, 3.634, -1.799], [-2.518, 5.814, -1.799], [0.0, 1.454, -1.799], [1.259, 3.634, -1.799], [0.0, 5.814, -1.799], [2.518, 1.454, -1.799], [3.777, 3.634, -1.799], [2.518, 5.814, -1.799], [5.036, 1.454, -1.799], [-1.259, 3.634, -0.257], [-2.518, 5.814, -0.257], [0.0, 1.454, -0.257], [1.259, 3.634, -0.257], [0.0, 5.814, -0.257], [2.518, 1.454, -0.257], [3.777, 3.634, -0.257], [2.518, 5.814, -0.257], [5.036, 1.454, -0.257], [0.0, 4.361, 0.257], [-1.259, 6.541, 0.257], [1.259, 2.18, 0.257], [2.518, 4.361, 0.257], [1.259, 6.541, 0.257], [3.777, 2.18, 0.257], [5.036, 4.361, 0.257], [0.0, 0.0, 0.257], [-1.259, 2.18, 0.257], [0.0, 4.361, 1.799], [-1.259, 6.541, 1.799], [1.259, 2.18, 1.799], [2.518, 4.361, 1.799], [1.259, 6.541, 1.799], [3.777, 2.18, 1.799], [5.036, 4.361, 1.799], [0.0, 0.0, 1.799], [-1.259, 2.18, 1.799], [1.259, 5.088, 2.313], [3.777, 0.727, 2.313], [2.518, 2.907, 2.313], [3.777, 5.088, 2.313], [6.294, 0.727, 2.313], [5.036, 2.907, 2.313], [-1.259, 5.088, 2.313], [1.259, 0.727, 2.313], [0.0, 2.907, 2.313], [1.26, 5.087, 3.856], [3.776, 0.727, 3.856], [2.518, 2.909, 3.856], [3.775, 5.087, 3.856], [6.294, 0.728, 3.858], [5.036, 2.908, 3.858], [-1.259, 5.087, 3.856], [1.259, 0.727, 3.856], [-0.001, 2.907, 3.858], [2.517, 1.456, 4.365], [0.002, 5.813, 4.363], [-2.52, 5.814, 4.363], [5.035, 1.454, 4.368], [1.26, 3.634, 4.37], [3.776, 3.634, 4.371], [2.518, 5.814, 4.37], [-1.259, 3.634, 4.369], [0.001, 1.453, 4.368], [0.002, 5.815, 5.916], [2.517, 1.457, 5.919], [-2.522, 5.814, 5.917], [5.035, 1.456, 5.922], [2.517, 5.814, 5.928], [3.775, 3.636, 5.93], [1.258, 3.636, 5.928], [-0.002, 1.456, 5.923], [-1.26, 3.632, 5.924], [2.517, 0.0, 6.36], [1.264, 6.543, 6.414], [0.0, 4.358, 6.414], [3.779, 2.186, 6.414], [7.548, 0.003, 6.417], [1.255, 2.185, 6.416], [5.034, 4.358, 6.414], [6.293, 2.18, 6.428], [2.516, 4.361, 6.441], [-1.26, 6.543, 8.029], [1.261, 6.537, 8.029], [0.004, 4.363, 8.029], [3.77, 2.188, 8.032], [5.027, 4.363, 8.033], [3.772, 6.537, 8.032], [2.516, 4.364, 8.05], [1.263, 2.187, 8.032], [6.294, 2.184, 8.028], [3.765, 0.722, 8.324], [-1.26, 5.102, 8.327], [1.269, 0.722, 8.338], [1.239, 5.1, 8.505], [3.791, 5.098, 8.507], [2.516, 2.892, 8.506], [-0.002, 2.909, 8.493], [5.035, 2.907, 8.492], [6.292, 0.732, 8.492], [0.464, 1.178, 10.421], [4.522, 1.178, 10.417], [-1.282, 4.208, 10.416], [2.497, 4.368, 10.513], [2.47, 2.16, 13.894], [0.576, 5.439, 13.898], [6.243, 2.167, 13.887], [4.363, 5.439, 13.896], [0.552, 3.26, 17.106], [2.441, -0.011, 17.107], [4.329, 3.26, 17.107], [6.217, -0.01, 17.108], [-1.363, 4.371, 20.31], [0.532, 1.091, 20.307], [2.417, 4.363, 20.318], [4.297, 1.092, 20.31]]}}], "run_times": ["structure search with the learned potential PET-MAD, 3 runs (143 to 182 atoms): 627 to 817 s each on 16 vCPUs (AMD EPYC, Intel Xeon).", "r²SCAN relaxation in our DFT code, 3 runs (143 to 182 atoms): 72 to 131 s each on 16 vCPUs (AMD EPYC, Intel Xeon).", "r²SCAN single point in our DFT code (157 atoms): 333 s on 16 vCPUs (AMD EPYC).", "r²SCAN single point in our DFT code, 2 runs (143 to 182 atoms): 129 to 224 s each on 16 vCPUs (AMD EPYC, Intel Xeon)."]}